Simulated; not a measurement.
{"step": "CF3CO* → CF3* + CO*", "covered_by": "CO*, 4 in the cell, or 4.0 a nm²", "face": "Rh(111)", "about": "Part of a network of reactions for the thermal atomic layer deposition of Rh on itself. The slab was cut from the crystal at rev-vdW-DF2's lattice (a = 3.811 Å), and is 6.6 Å thick, with its lowest 50% of atoms held. In rev-vdW-DF2's tests of this slab with Cl, CO and an adatom, a finer k-mesh than the energies' moved an energy of adsorption by up to 0.01 eV (0.6%), a wider cell (where the site was the same) by 0.04 eV (2.1%), and more held layers by 0.06 eV (3.0%), where the percentages are of those energies' mean size. The clean slab has no moment in rev-vdW-DF2, but r²SCAN+rVV10 has a magnetic state that is 3 meV an atom lower, which isn't used.", "method": "Plane-wave PAW DFT in our DFT code. rev-vdW-DF2 made the structures and vibrations, from starts that learned potentials proposed, and r²SCAN+rVV10, optB88-vdW and RPBE are single points on those structures. optB88-vdW is close kin to rev-vdW-DF2, so their agreement shows little. RPBE has no dispersion, so it binds large fragments too weakly, to the slab and to each other. A star marks what is adsorbed. Energies are electronic, with no zero-point energy unless they say so. PET-MAD ran with D3 dispersion. The slab is Rh64, with its lowest 32 atoms held, in a cell of 1.01 nm² by 22.5 Å, with a dipole correction. Its k-mesh is 2×2 shifted for structures and 3×3 shifted for energies, which are extrapolated from a Gaussian smearing of 0.2 eV. Each energy had a search for lower electronic states. rev-vdW-DF2's also tested for a magnet, and the other methods have spin only where it found one. In a bond or a structure the slab's atoms are marked (s) and the layer's (l), and z is from the slab's highest atom under the layer alone. Atoms count as bonded within 1.22 times the sum of their covalent radii plus 0.1 Å, and hollows of different stacking aren't told apart. Wavenumbers are with the slab held still, so by the reduced mass the stretch of a bond to one of its atoms is too low, by up to about half where that atom is much the lighter. The layer is held still too, so the stretch of a heavy atom's bond to one of its light atoms can be several times too low. The layer's copies are spectators, and whatever the equation names is added to them. Every structure has that same count, which stay whole on the slab but are arranged anew, and its energy is taken against the layer alone, as its own search arranged it, which needn't be the lowest way. What is added can squeeze the spectators into the rest of a small cell, which can cost more than on a wide face at this coverage. Only a metal atom that is added, bare or in a complex, may bond to spectators, and not if one of its ligands is their like. Any other bond to one counts as another species, and so as another step. Whether such a layer would form, or last at a process's temperature, isn't tested here. Each reactant and product is at its lowest found, in a cell of its own with the whole layer.", "the_layer_alone_in_rev-vdW-DF2": {"copies_by_their_bonds": {"C to 3 Rh": 4}}, "search": "The learned potential PET-MAD began 18 scans and 40 guesses with the bonds half made, tried tops in 112 further arrangements of the spectators, and refined the lowest. DFT tried 3 of its lowest paths, and a lower one may exist. Moves between sites, of the spectators too, are taken to be faster than the step.", "known_errors": ["Against 15 barriers of small molecules on Ru, Rh, Ir and NiAl, derived from measurements (three are those of functionals that match molecular beams, one of them RPBE), the mean absolute error was 0.41 eV (46% of the mean size) in rev-vdW-DF2, 0.50 (55%) in r²SCAN+rVV10, 0.35 (39%) in optB88-vdW and 0.16 (18%) in RPBE. On average rev-vdW-DF2 put the 7 from the gas 0.56 eV (77%) too low, the 5 splittings on the surface 0.29 eV (31%) too low and the 3 recombinations 0.28 eV (22%) too high. In rev-vdW-DF2, 29 differences between them of over 0.2 eV (0.87 on average) were 58% off, and 86% had the right sign. So rev-vdW-DF2 missed our pass mark (0.2 eV and 25%, with differences under 50% off and 85% right in sign). RPBE met it. Trends between faces are barely tested. No measured case had a halogen, a precursor or a large ligand, or was on Mo or a silicide.", "That check is of clean faces. Among spectators only two values were checked, water's binding among O on Ru and CO's barrier to burning among O on Rh (with 0.44 of a layer, against the measured 0.5), and the mean absolute error was 0.18 eV (20% of the mean size) in rev-vdW-DF2, 0.33 (37%) in r²SCAN+rVV10, 0.18 (21%) in optB88-vdW and 0.27 (30%) in RPBE. These are too few for a pass.", "A lower arrangement may exist. A fragment that is no step's reactant has seldom had such a start.", "Of 161 random states and tops on covered faces, a search twice as long from another seed found one lower by over 0.1 eV for 29 (18%), by 1.12 eV at most, and only a higher one for 25. It found one for 1 of the 2 that had none.", "In 14 random cases with no spin in the narrower cells, VASP's r²SCAN+rVV10 gave the saddles' heights over their two ends within 0.008 eV of this program's on average (1.0% of their mean size), and 0.04 eV at worst."], "outcome": "The top is a saddle that was converged on DFT's forces, with a negative curvature along its mode. DFT relaxations from its two sides gave the structures before and after it. Those could stop at 0.05 eV/Å, so either may be a shelf and no true minimum.", "top_above_the_reactants_eV": {"covered": {"rev-vdW-DF2": 1.4, "r²SCAN+rVV10": 1.42, "optB88-vdW": 1.41, "RPBE": 1.4, "range": "0.02 eV, 1% of their mean size (0.02 eV without RPBE)"}, "clean": {"rev-vdW-DF2": 1.38, "r²SCAN+rVV10": 1.41, "optB88-vdW": 1.4, "RPBE": 1.37}}, "top_above_the_products_eV": {"covered": {"rev-vdW-DF2": 2.12, "r²SCAN+rVV10": 2.18, "optB88-vdW": 2.16, "RPBE": 2.19, "range": "0.07 eV, 3% of their mean size (0.06 eV without RPBE)"}, "clean": {"rev-vdW-DF2": 2.26, "r²SCAN+rVV10": 2.33, "optB88-vdW": 2.29, "RPBE": 2.36}}, "reaction_energy_eV": {"covered": {"rev-vdW-DF2": -0.73, "r²SCAN+rVV10": -0.76, "optB88-vdW": -0.75, "RPBE": -0.8, "range": "0.07 eV, 9% of their mean size (0.03 eV without RPBE)", "signs": "agree"}, "clean": {"rev-vdW-DF2": -0.88, "r²SCAN+rVV10": -0.92, "optB88-vdW": -0.89, "RPBE": -0.99}}, "rise_of_the_top_from_the_clean_face_eV": {"rev-vdW-DF2": 0.09, "r²SCAN+rVV10": 0.1, "optB88-vdW": 0.06, "RPBE": 0.24, "range": "0.18 eV, 147% of their mean size (0.04 eV without RPBE)", "signs": "agree"}, "rates": {"about": "By transition-state theory, at kT/h over the highest in free energy of the top and the two sides, with no tunnelling, diffusion or count of equivalent paths. Where two fragments meet, a constant is per site, and is to be multiplied by both coverages. The adsorbate's atoms vibrate harmonically on a rigid slab, with imaginary modes and those under 50 cm⁻¹ raised to that, which understates the entropy of what is loosely bound. They leave out the layer's own vibrations and the entropy of its arrangements.", "°C": [200, 300, 400], "forward": {"rev-vdW-DF2_zero_point_change_to_the_top_eV": -0.06, "rev-vdW-DF2_prefactor_over_the_top_at_300_°C_per_s": "1.4e+13", "log10_rate_constant_per_s": {"rev-vdW-DF2": [-1.1, 1.4, 3.2], "r²SCAN+rVV10": [-1.4, 1.2, 3.1], "optB88-vdW": [-1.2, 1.3, 3.2], "RPBE": [-1.1, 1.4, 3.2], "range": [0.3, 0.2, 0.1], "range_without_RPBE": [0.3, 0.2, 0.1]}}, "backward": {"rev-vdW-DF2_zero_point_change_to_the_top_eV": 0.0, "rev-vdW-DF2_prefactor_over_the_top_at_300_°C_per_s": "1.3e+12", "log10_rate_constant_per_s": {"rev-vdW-DF2": [-10.5, -6.5, -3.8], "r²SCAN+rVV10": [-11.1, -7.0, -4.2], "optB88-vdW": [-10.9, -6.9, -4.1], "RPBE": [-11.3, -7.2, -4.3], "range": [0.8, 0.7, 0.5], "range_without_RPBE": [0.6, 0.5, 0.4]}}}, "in_rev-vdW-DF2": {"apart": {"CF3CO*": "O to 1 Rh; C to 2 Rh", "CO*": "C to 3 Rh", "CF3*": "C to 1 Rh"}, "along_the_path": {"before": {"eV_against_the_top_on_the_structures_mesh": -1.19, "parting_C2–C3_Å": 1.55, "bonded": "O to 1 Rh; C to 2 Rh"}, "top": {"eV_against_the_top_on_the_structures_mesh": 0.0, "parting_C2–C3_Å": 2.02, "bonded": "O to 1 Rh; C to 3 Rh"}, "after": {"eV_against_the_top_on_the_structures_mesh": -2.05, "parting_C2–C3_Å": 4.14, "bonded": "C to 3 Rh; C to 1 Rh"}}, "at_the_top": {"bonds_to_the_slab_Å": {"O1–Rh(s)": [2.29], "C2–Rh(s)": [2.02, 2.08, 2.27]}, "own_bonds_Å": {"O1–C2": 1.23, "C3–F4": 1.33, "C3–F5": 1.36, "C3–F6": 1.33}, "bader_charge_e": -0.44, "bader_charges_e": {"O1": -1.02, "C2": 0.67, "C3": 1.77, "F4": -0.62, "F5": -0.63, "F6": -0.6}, "work_function_eV": {"the_layer_alone": 6.57, "with_it": 6.57}, "wavenumbers_cm-1": "365i 43 67 83 121 159 210 249 275 392 443 505 537 674 897 1064 1135 1487", "to_the_nearest_spectators_Å": ["F5–O(l) 3.03", "C2–C(l) 3.16", "F4–O(l) 3.27"], "structure_Å": "O1 0.00 0.00 2.12; C2 0.19 -1.02 1.46; C3 1.33 -2.10 2.71; F4 2.18 -1.21 3.21; F5 1.99 -3.28 2.54; F6 0.34 -2.33 3.58; Rh(s) 0.08 0.66 -0.07; Rh(s) 1.48 -1.71 0.08; Rh(s) -1.23 -1.72 0.11; O(l) 0.08 -5.63 2.53; C(l) -2.60 -2.50 1.49; O(l) 5.37 -0.85 2.59"}}, "run_times": ["a search for a fragment's layers with the learned potential PET-MAD (104 atoms): 1,546 s on 16 vCPUs (AMD EPYC).", "anneals by molecular dynamics, and relaxations with a learned potential, and not DFT (72 atoms): 79 s on one shared H100.", "relaxations with a learned potential, and not DFT (72 atoms): 1 s on one shared H100.", "rev-vdW-DF2 relaxation of a slab in our DFT code, 5 runs (72 atoms): 44 to 141 s each on 16 vCPUs (AMD EPYC).", "rev-vdW-DF2 single point on a slab in our DFT code, with a search for lower electronic states, 4 runs (72 to 78 atoms): 38 to 796 s each on 16 vCPUs (AMD EPYC, Intel Xeon).", "a search for a fragment's poses with the learned potential PET-MAD (70 atoms): 527 s on 16 vCPUs (AMD EPYC).", "a search for a step's saddles with the learned potential PET-MAD, 2 runs (70 to 78 atoms): 1,203 to 2,252 s each on 16 vCPUs (AMD EPYC, Intel Xeon).", "a search for a fragment's poses among spectators with the learned potential PET-MAD (78 atoms): 396 s on 16 vCPUs (AMD EPYC).", "rev-vdW-DF2 search for a saddle and its ends in our DFT code, with the learned potential PET-MAD choosing the steps (78 atoms): 933 s on 16 vCPUs (AMD EPYC).", "r²SCAN+rVV10 single point on a slab in our DFT code, with a search for lower electronic states, 2 runs (72 to 78 atoms): 207 to 355 s each on 16 vCPUs (Intel Xeon).", "optB88-vdW single point on a slab in our DFT code, with a search for lower electronic states, 2 runs (72 to 78 atoms): 73 to 186 s each on 16 vCPUs (Intel Xeon).", "RPBE single point on a slab in our DFT code, with a search for lower electronic states, 2 runs (72 to 78 atoms): 69 to 133 s each on 16 vCPUs (Intel Xeon).", "rev-vdW-DF2 force constants of an adsorbate by finite differences in our DFT code (78 atoms): 1,496 s on 16 vCPUs (Intel Xeon)."]}